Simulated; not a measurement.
{"formula": "La2Co3NiSi4", "space_group": "P-4m2", "property": "electric field gradients and quadrupole couplings", "method": {"name": "r²SCAN", "program": "our DFT code", "known_error": "In our tests on 74 crystals, none a known magnet or with a U, 83 quadrupole couplings lay typically 10% from the measured ones, but small ones can be far off, and in four salts with nearly degenerate d orbitals Fe's Mössbauer splittings were mostly 1.6 to 3 times too large."}, "notes": ["The gradients are for atoms at rest. Vzz is the tensor's principal value of largest size. A coupling is the size of eQVzz/h, for the isotope's tabulated quadrupole moment Q (Stone, IAEA, INDC(NDS)-0833, 2021). A site's number counts its element's sites in the structure's order.", "The gradient at Ni is less sure than the known error says. In our repeats of gradients over 0.3 × 10²¹ V/m² that passed our other checks, our DFT code's and VASP's sizes differed by over a quarter at 17 of 48 sites of Ni and 12 of 44 of Ir, against 4% of all others.", "The gradients are those of the magnetic state, whose order, uneven filling of the orbitals or slight distortion can give a site a gradient or an asymmetry that the structure's symmetry forbids. Where it makes a site's atoms differ, the largest is given. An NQR line leaves out the hyperfine field of that order, which would split it.", "The remaining notes are on the crystal's structure and ground state.", "r²SCAN puts the magnetic metals Cr, Fe and Co too low in energy beside many of their compounds, so one that has been made can seem unstable, most of all where that element is among its competing phases.", "r²SCAN can give a metal moments that are too large, or that the real one lacks, and can choose the wrong order."], "caution": "Some of these results are doubtful; see the notes after them.", "structure": {"cell": {"a": 4.045, "c": 9.936}, "sites": [["La", "2g", 0, 0.5, 0.2487], ["Co", "1a", 0, 0, 0], ["Co", "1b", 0.5, 0.5, 0], ["Co", "1c", 0.5, 0.5, 0.5], ["Ni", "1d", 0, 0, 0.5], ["Si", "2g", 0, 0.5, 0.6132], ["Si", "2g", 0, 0.5, 0.8901]], "relaxed_in": "r²SCAN", "starting_structure": "a guess, made by putting other elements into another crystal's structure, and relaxing or resizing it with learned potentials"}, "values": {"sites": {"La": {"Vzz_1e21_V_per_m2": -4.43, "asymmetry": 0.13, "isotope": "139La", "quadrupole_coupling_size_MHz": 22.1, "highest_NQR_line_MHz": 4.72}, "Co1": {"Vzz_1e21_V_per_m2": -3.64, "asymmetry": 0.78, "Vzz_axis": "along c", "isotope": "59Co", "quadrupole_coupling_size_MHz": 36.9, "highest_NQR_line_MHz": 7.4}, "Co2": {"Vzz_1e21_V_per_m2": -3.59, "asymmetry": 0.77, "Vzz_axis": "along c", "isotope": "59Co", "quadrupole_coupling_size_MHz": 36.4, "highest_NQR_line_MHz": 7.31}, "Co3": {"Vzz_1e21_V_per_m2": -3.3, "asymmetry": 0.3, "Vzz_axis": "along c", "isotope": "59Co", "quadrupole_coupling_size_MHz": 33.5, "highest_NQR_line_MHz": 7.12}, "Ni": {"Vzz_1e21_V_per_m2": -1.98, "asymmetry": 0.21, "isotope": "61Ni", "quadrupole_coupling_size_MHz": 7.75, "highest_NQR_line_MHz": 3.9}, "Si1": {"Vzz_1e21_V_per_m2": 3.41, "asymmetry": 0.03}, "Si2": {"Vzz_1e21_V_per_m2": 3.54, "asymmetry": 0.11}}}, "ground_state": {"method": "r²SCAN", "program": "our DFT code", "energy_above_hull_meV_per_atom": 5, "magnetic_order": "antiferromagnetic", "kind_of_order_is_decided_in_this_method": false}, "notes_on_the_results": {"notes": ["By Löwdin's projections, Co1's d orbitals hold 7.94 electrons, and dxy + dx²−y² − (dxz + dyz)/2 − dz² is −0.17, with z along the axis of Vzz; Co2's d orbitals hold 7.95 electrons, and dxy + dx²−y² − (dxz + dyz)/2 − dz² is −0.17, with z along the axis of Vzz; Co3's d orbitals hold 7.86 electrons, and dxy + dx²−y² − (dxz + dyz)/2 − dz² is −0.12, with z along the axis of Vzz. These counts move charge from anions to cations, so they compare only between sites with like neighbours, and to about 0.03 electron. A positive imbalance makes Vzz more positive, but uneven p orbitals, which aren't counted, often outweigh it.", "At La, Ni, Si1 and Si2, a coarser mesh of k-points may change the gradient by up to a quarter, or by 0.04 × 10²¹ V/m² where it is small.", "The remaining notes are on the crystal's structure and ground state.", "The magnetic order is undecided, since the lowest states are too close to rank with confidence.", "In its magnetic order, a distortion strains the crystal by up to 0.7%, which is averaged out in the structure that is given."]}, "run_times": {"this_property": ["Our DFT code, r²SCAN single point with electric field gradients, 2 runs (20 atoms, spin-polarised): 2.5 min (280 k-points) and 4.6 min (630 k-points) on 16 vCPUs (AMD EPYC).", "Our DFT code, r²SCAN single point (20 atoms, 288 k-points, spin-polarised): 3.5 min on 16 vCPUs (AMD EPYC).", "Together these used 2.8 vCPU-hours."]}}